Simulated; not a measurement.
{"formula": "KEuPd4", "space_group": "F-43m", "property": "Bader charges", "method": {"name": "r²SCAN, with Bader's analysis of the density", "program": "our DFT code", "known_error": "In our tests on over 100 crystals, our DFT code's and VASP's mean charges of an element differed by 0.01 e in the median, and by about 0.3 e at most, in perchlorates, where our DFT code's match a calculation with all the electrons."}, "notes": ["A Bader charge is not an oxidation state: in a salt it's usually smaller, and in an alloy it also counts how the atoms share the space.", "Our own script averages the atoms' charges, and gives any maximum of the density on a bond between two like atoms of a non-metal or metalloid to those atoms.", "Electrons between the atoms, as in an electride, count as an atom's unless the density has a maximum there.", "The remaining notes are on the crystal's structure and ground state.", "r²SCAN puts Eu's filled 4f levels too high, which narrows the gap of a compound of divalent Eu or closes it, and its volume can be 5% too small.", "r²SCAN can choose the wrong magnetic order in a metal."], "caution": "The crystal's structure or ground state is in some doubt; see the notes after the results.", "structure": {"cell": {"a": 7.779}, "sites": [["K", "4a", 0, 0, 0], ["Eu", "4c", 0.25, 0.25, 0.25], ["Pd", "16e", 0.6248, 0.6248, 0.6248]], "relaxed_in": "r²SCAN", "starting_structure": "a calculated one from the Open Quantum Materials Database"}, "values": {"mean_charges_e": {"K": 0.67, "Eu": 1.38, "Pd": -0.51}, "mean_basin_volumes_Å3": {"K": 16.1, "Eu": 19.4, "Pd": 20.5}}, "ground_state": {"method": "r²SCAN", "program": "our DFT code", "energy_above_hull_meV_per_atom": 0, "magnetic_order": "ferromagnetic", "kind_of_order_is_decided_in_this_method": false}, "notes_on_the_results": {"notes": ["The remaining notes are on the crystal's structure and ground state.", "The magnetic order is undecided, since the lowest states are too close to rank with confidence."]}, "run_times": {"this_property": ["Our DFT code, r²SCAN single point with Bader charges (6 atoms, 1,024 k-points, spin-polarised): 84 s on 4 vCPUs (Intel Xeon)."]}}